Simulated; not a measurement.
{"property": "XPS core-level shifts at a defect", "host": "wurtzite GaN", "formula": "GaN", "space_group": "P6_3mc", "defect": "Li on a site of Ga next to P on a site of N", "symbol": "Li_Ga–P_N(-2)", "charge": -2, "series": ["Core-level shifts of Li in wurtzite GaN", "Core-level shifts of P in wurtzite GaN", "Core-level shifts of the host's atoms around a guest on a site of Ga next to P on a site of N in wurtzite GaN"], "method": "Every value is calculated by DFT, and not measured, in the plane-wave PAW program VASP 6.6.1. The cell has 156 sites, on a lattice from r²SCAN in our DFT code, with one mean-value k-point, a cutoff of 410 eV, a finer grid for the density than usual and the PAW files Ga_d_GW, Li_GW, N and P_GW. The start is the lowest state of this charge in an earlier search of many sites, shapes and spins, in r²SCAN and HSE06. Its relaxation is in the meta-GGA r²SCAN, as a closed shell. That state's bonds, charges and core levels are used to choose at most three atoms, within 5.5 Å of the defect. On that structure, r²SCAN, the screened hybrid HSE06 and the GGA PBEsol give each one's binding energy as the difference of two total energies (ΔSCF), without and with a whole core hole. Its electron leaves the cell, the valence electrons relax, and the atoms and the other core electrons are held. The hole has no spin, and there is no spin–orbit coupling. Such an energy holds a constant of the PAW file, so only its shift is given, from a reference in the same supercell. Our own code aligns each cell with the perfect one by its far atoms' core levels, and takes out the potential of a charged defect's images, as Kumagai and Oba's point charges (Phys. Rev. B 89, 195205) in the crystal's calculated static permittivity. Bader charges are from critic2, with the smooth valence density summed in the whole density's basins, so they can differ from all-electron ones. The warm-ups start from neutral atoms' density, which in a charged cell draws a harmless warning from VASP's mixer (BRMIX).", "definitions": "A positive shift is to a higher binding energy. It's that between two peaks of one sample, with one Fermi level, in the limit of few defects. A defect that moves the Fermi level also moves all the peaks together, which isn't counted. A charged defect's own potential is counted, with no screening by free carriers or by a nearby defect of the other sign. The initial-state part is from the Kohn–Sham core level in the ground state, and the screening part is the rest, which is negative where the electrons screen the hole better than at the reference. The final state is the one that an SCF with a closed shell reached, and there are no satellites, widths or intensities. Few atoms lie beside a dilute defect, so a shift doesn't show that its peak could be seen. A small v is a vacancy.", "lab_check": "This method missed its lab check, whose mark was a mean miss of 25%. On 36 shifts of a host's atom with one or two known bonds changed, r²SCAN's mean miss was 0.63 eV, or 56% of the measured shifts' mean size (59% in HSE06 and 52% in PBEsol). Of the 34 that were measured at 0.3 eV or more, it gave 33 the right sign and 1 almost no shift, but it gave the smaller shift of Si–H in silicon the wrong sign. All are lines of O, C, Si, Ge or As, so no metal's line was checked, and none was measured at a lone defect in a bulk crystal. They are of the same bond at a surface, at an interface or in a film, where its strain, screening and charge differ. Our shift was too large in 13 of the 14 where our defect was charged (mostly O–H), and too small in 15 of the 22 where it was neutral. On 6 shifts between two forms of a guest, mostly in heavily doped or implanted samples, r²SCAN's mean miss was 2.55 eV (89%), with every sign right. Most of that miss is from two shifts in SiO₂ between forms of opposite charge, which it made about 2.5 times too large.", "known_error": "In our tests in r²SCAN, a cell about twice as large moved 35 shifts at 16 charged defects by a mean 0.02 eV (1.5% of their mean size) and at most 0.08, and 12 shifts at 6 neutral ones by a mean 0.04 eV (6%) and at most 0.15, at a deep defect in silicon. A cutoff of 600 eV with harder PAW files for the light elements moved 20 shifts by a mean 0.01 eV (0.7%). Like atoms' core levels in the perfect cells differ by up to 0.04 eV, and mostly by under 0.01, so a shift of under 0.1 eV means little. Searching 61 defects again, with three times the random moves, found a lower state at 7 of their 183 stable charges (4%).", "notes": ["In our tests on a few gas molecules, the frozen core of this PAW file for P made P 2p shifts about 8% larger than all-electron ΔSCF's in PySCF."], "lines": [{"line": "Li 1s", "atom": "Li1", "which": "the defect's own Li", "neighbours_in_r²SCAN": "3 N at 2.00 Å and 1 P at 2.23 Å", "Bader_charge_in_r²SCAN_e": 0.82, "against": "the line of Li_Ga(-2) in the same crystal", "shift_eV": {"r²SCAN": 0.0, "HSE06": -0.02, "PBEsol": -0.01}, "agreement_between_methods": "The three methods agree that it's within 0.1 eV of zero. They span 0.02 eV.", "parts_in_r²SCAN_eV": {"initial_state": 0.27, "screening": -0.27}, "alignment_and_images_included_in_r²SCAN_eV": 0.07, "reference_sites_in_r²SCAN": [{"neighbours": "4 N at 2.03 to 2.04 Å", "Bader_charge_e": 0.83}]}, {"line": "P 2p", "atom": "P2", "which": "the defect's own P", "neighbours_in_r²SCAN": "3 Ga at 2.19 Å and 1 Li at 2.23 Å", "Bader_charge_in_r²SCAN_e": -1.04, "against": "the line of P_Ga(+2) in the same crystal", "shift_eV": {"r²SCAN": -7.59, "HSE06": -7.76, "PBEsol": -7.1}, "agreement_between_methods": "The three methods agree on the sign. They span 0.66 eV, or 9% of their mean size.", "parts_in_r²SCAN_eV": {"initial_state": -7.13, "screening": -0.46}, "alignment_and_images_included_in_r²SCAN_eV": -1.34, "reference_sites_in_r²SCAN": [{"neighbours": "4 N at 1.69 to 1.70 Å", "Bader_charge_e": 3.33}]}, {"line": "Ga 2p", "atom": "Ga7", "which": "the Ga whose bonds the defect changes most, or one of several such, which is on or near a site of its own, 2.2 Å from the nearest part of the defect", "neighbours_in_r²SCAN": "3 N at 1.96 Å and 1 P at 2.19 Å", "Bader_charge_in_r²SCAN_e": 1.38, "against": "the line of Ga in the perfect crystal", "shift_eV": {"r²SCAN": -1.02, "HSE06": -1.04, "PBEsol": -0.99}, "agreement_between_methods": "The three methods agree on the sign. They span 0.05 eV, or 5% of their mean size.", "parts_in_r²SCAN_eV": {"initial_state": -0.78, "screening": -0.24}, "alignment_and_images_included_in_r²SCAN_eV": -0.65, "reference_sites_in_r²SCAN": [{"neighbours": "4 N at 1.95 Å", "Bader_charge_e": 1.61}]}], "structure_in_r²SCAN": {"shape": "One Li lies 0.53 Å from a 4-fold site of Ga, with 3 N at 2.00 Å and 1 P at 2.23 Å. One P lies on a 4-fold site of N, with 3 Ga at 2.19 Å and 1 Li at 2.23 Å. Those two atoms are 2.23 Å apart.", "largest_force_eV_per_Å": 0.02, "triplet_above_the_closed_shell_at_this_structure_and_k_point_eV": 2.37, "nearest_and_most_shifted_atoms": {"columns": "atom, x, y and z (Å from the defect's middle), Bader charge (e), and initial-state shift (eV; Ga 2p, Li 1s, N 1s and P 2p) from its own site in the perfect crystal, or for one of the defect's own atoms from its reference", "rows": ["Li1 0.004 0.002 -1.115 +0.82 +0.27", "P2 -0.003 -0.001 1.115 -1.04 -7.13", "N3 -1.718 -0.988 -1.324 -1.65 -1.93", "N4 0.005 1.988 -1.320 -1.65 -1.92", "N5 1.723 -0.992 -1.321 -1.65 -1.92", "Ga6 -1.719 -0.988 2.056 +1.38 -0.78", "Ga7 1.714 -0.987 2.055 +1.38 -0.78", "Ga8 0.000 1.979 2.054 +1.38 -0.78", "N9 0.006 0.004 -3.821 -1.63 -0.70", "Ga10 1.619 -0.933 -3.190 +1.60 -0.93", "Ga11 0.006 1.869 -3.189 +1.60 -0.94", "Ga12 -1.611 -0.928 -3.194 +1.60 -0.95", "Ga13 -1.594 -2.712 -0.596 +1.61 -0.94", "Ga14 -1.552 2.740 -0.593 +1.61 -0.94", "Ga15 1.560 2.739 -0.590 +1.61 -0.94", "Ga16 3.154 -0.023 -0.591 +1.61 -0.93", "Ga17 1.597 -2.718 -0.594 +1.61 -0.94"]}, "references": {"Li_Ga(-2)": "One Li lies on a 4-fold site of Ga, with 4 N at 2.03 to 2.04 Å.", "P_Ga(+2)": "One P lies on a 4-fold site of Ga, with 4 N at 1.69 to 1.70 Å."}, "primitive_cell_Å": ["3.1839 0.0000 0.0000", "-1.5920 2.7574 0.0000", "0.0000 0.0000 5.1846"], "supercell_matrix": [[3, -1, 1], [-2, -3, 2], [1, -2, -2]], "nearest_image_Å": 12.6}, "run_times": ["r²SCAN relaxation in VASP, with core levels and a triplet's single point, 3 runs (156 atoms): 953 to 1,098 s each on 16 vCPUs (AMD EPYC, Intel Xeon).", "r²SCAN relaxation of the perfect cell in VASP, with core levels (156 atoms): 701 s on 16 vCPUs (AMD EPYC).", "r²SCAN single point in VASP, and its Bader charges in critic2, 4 runs (156 atoms): 462 to 612 s each on 16 vCPUs (AMD EPYC, Intel Xeon).", "r²SCAN single points without a core hole and with each, in VASP, from a semilocal warm-up, 5 runs (156 atoms): 570 to 2,027 s each on 16 vCPUs (AMD EPYC).", "HSE06 single point without a core hole, in VASP, from a semilocal warm-up, 4 runs (156 atoms): 2,186 to 3,015 s each on 16 vCPUs (AMD EPYC, Intel Xeon).", "HSE06 single point with a core hole, in VASP, from a semilocal warm-up, 7 runs (156 atoms): 1,786 to 3,425 s each on 16 vCPUs (AMD EPYC, Intel Xeon).", "PBEsol single points without a core hole and with each, in VASP, from a semilocal warm-up, 5 runs (156 atoms): 486 to 2,188 s each on 16 vCPUs (AMD EPYC).", "PBEsol single point without a core hole, in VASP, from a semilocal warm-up (156 atoms): 181 s on 16 vCPUs (Intel Xeon)."]}